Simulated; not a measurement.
{"formula": "NiAsP", "space_group": "P2_1/c", "property": "Bader charges", "method": {"name": "r²SCAN, with Bader's analysis of the density", "program": "our DFT code", "known_error": "In our tests on over 100 crystals, our DFT code's and VASP's mean charges of an element differed by 0.01 e in the median, and by about 0.3 e at most, in perchlorates, where our DFT code's match a calculation with all the electrons."}, "notes": ["A Bader charge is not an oxidation state: in a salt it's usually smaller, and in an alloy it also counts how the atoms share the space.", "Our own script averages the atoms' charges, and gives any maximum of the density on a bond between two like atoms of a non-metal or metalloid to those atoms.", "Electrons between the atoms, as in an electride, count as an atom's unless the density has a maximum there."], "structure": {"cell": {"a": 5.754, "b": 5.609, "c": 5.748, "beta": 104.4}, "sites": [["Ni", "4e", 0.2372, 0.01, 0.2452], ["As", "4e", 0.3482, 0.6247, 0.1518], ["P", "4e", 0.1443, 0.1264, 0.8555]], "relaxed_in": "r²SCAN", "starting_structure": "a calculated one from the Alexandria database"}, "values": {"mean_charges_e": {"Ni": 0.13, "As": 0.02, "P": -0.16}, "mean_basin_volumes_Å3": {"Ni": 11.0, "As": 17.6, "P": 16.3}}, "ground_state": {"method": "r²SCAN", "program": "our DFT code", "energy_above_hull_meV_per_atom": 17, "magnetic_order": "none"}, "run_times": {"this_property": ["Our DFT code, r²SCAN single point with Bader charges (12 atoms, 490 k-points): 22 s on 16 vCPUs (AMD EPYC)."]}}